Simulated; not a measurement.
{"formula": "C18H18Cl2O", "space_group": "P-1", "property": "relaxed structure and formation energy", "method": {"name": "r²SCAN+rVV10", "program": "dft", "known_error": "On molecular and organic crystals with hydrogen in our tests, none with a Hubbard U, it put 14 formation energies 0.1 eV per atom below their measured enthalpies, and made volumes 5% too small, on average. Its competing phases and elements may have used any of our builds. Put on one zero, their energies agreed within 0.13 meV per atom in nine of ten, but about one magnetic run in fifty ended in another state."}, "notes": ["The hull is built from a list of measured and predicted phases of these elements, in the same method. Most of those were relaxed by a learned potential and then loosely by DFT, which in a few left the potential's cell as it was.", "The formation energy leaves out zero-point energy, which matters with so much hydrogen.", "The cohesive energy is relative to free atoms, and not to free molecules.", "An organic compound can lie far above the hull and still keep, since its bonds change only over high barriers.", "The groups are judged by their atoms' distances, and leave out bonds to metals.", "A label such as C1 counts that element's sites, in the structure's order.", "The formation energy is relative to graphite, H₂ molecules, O₂ molecules and Cl₂ molecules.", "Our list of phases has no other structure of this formula, so none was compared.", "In a crystal of molecules, the gap in r²SCAN+rVV10 was typically 35 to 45% narrower than by G₀W₀ in our tests."], "values": {"formation_energy_eV_per_atom": -0.083, "energy_above_hull_meV_per_atom": 189, "cohesive_energy_eV_per_atom": 4.86, "band_gap_eV": 4.31, "gap_is_direct": false, "least_direct_gap_eV": 4.34, "density_g_per_cm3": 1.44, "volume_Å3_per_atom": 9.48, "magnetic_order": "none", "covalent_groups_of_non_metals_per_formula_unit": {"C18H18Cl2O": 1}, "dimensions_of_bonding": 0, "is_polar": false, "nearest_neighbours_Å": {"H–O": 0.97, "C–H": 1.08, "C–C": 1.39, "C–O": 1.43, "C–Cl": 1.76}, "neighbours": {"C1, C3, C5, C7, C13, C14, C15, C16 and C17": "1 H at 1.08 to 1.09 Å and 2 C at 1.39 to 1.40 Å (C–C–C 119 to 122°)", "C2 and C18": "3 H at 1.09 to 1.10 Å and 1 C at 1.50 to 1.51 Å", "C4, C6 and C12": "3 C at 1.39 to 1.53 Å", "C8": "2 C at 1.48 and 1.51 Å (61° apart) and 2 Cl at 1.76 and 1.78 Å", "C9": "1 O at 1.43 Å and 3 C (2 at 1.53 and 1 at 1.56 Å)", "C10": "2 H at 1.08 and 1.09 Å (117° apart) and 2 C at 1.48 and 1.52 Å (C–C–C 60°)", "C11": "4 C (2 at 1.51, 1 at 1.52 and 1 at 1.56 Å)", "H1": "1 O at 0.97 Å, facing 1 Cl at 2.26 Å (O–H···Cl 134°)", "H2, H3, H4, H5, H6, H7, H8, H9, H10, H11, H12, H13, H14, H15, H16, H17 and H18": "1 C at 1.08 to 1.10 Å", "O": "1 H at 0.97 Å and 1 C at 1.43 Å", "Cl1 and Cl2": "1 C at 1.76 to 1.78 Å"}, "lowest_mixture_of_other_formulas": [{"formula": "CH4", "space_group": "I-43m", "share_of_atoms": 0.449, "formation_energy_eV_per_atom": -0.258, "structure_is_from": "the Materials Project"}, {"formula": "C", "share_of_atoms": 0.372}, {"formula": "(H3O)Cl", "space_group": "R3m", "share_of_atoms": 0.128, "formation_energy_eV_per_atom": -0.969, "structure_is_from": "the Materials Project"}, {"formula": "HCl", "space_group": "Cmc2_1", "share_of_atoms": 0.051, "formation_energy_eV_per_atom": -0.632, "structure_is_from": "the Materials Project"}], "energy_above_that_mixture_meV_per_atom": 189}, "structure": {"cell": {"a": 7.848, "b": 8.6, "c": 12.641, "alpha": 96.8, "beta": 107.08, "gamma": 110.68}, "sites": [["C", "2i", 0.0043, 0.1946, 0.4488], ["C", "2i", -0.0036, 0.9396, 0.8474], ["C", "2i", 0.0287, 0.8997, 0.6578], ["C", "2i", 0.0397, 0.1768, 0.2629], ["C", "2i", 0.1072, 0.3712, 0.4776], ["C", "2i", 0.1425, 0.357, 0.2923], ["C", "2i", 0.1741, 0.4507, 0.3994], ["C", "2i", 0.2127, 0.752, 0.2638], ["C", "2i", 0.2157, 0.4454, 0.206], ["C", "2i", 0.2845, 0.7525, 0.1676], ["C", "2i", 0.3258, 0.6449, 0.2512], ["C", "2i", 0.3528, 0.3752, 0.1741], ["C", "2i", 0.3531, 0.3556, 0.0633], ["C", "2i", 0.4114, 0.7692, 0.8888], ["C", "2i", 0.4068, 0.7452, 0.7768], ["C", "2i", 0.476, 0.3262, 0.2541], ["C", "2i", 0.4698, 0.2834, 0.0321], ["C", "2i", 0.4666, 0.2907, 0.6655], ["H", "2i", 0.0448, 0.5721, 0.877], ["H", "2i", -0.03, 0.114, 0.0794], ["H", "2i", 0.0504, 0.8692, 0.4916], ["H", "2i", 0.1329, 1.0359, 0.1569], ["H", "2i", 0.1078, 0.0381, 0.6807], ["H", "2i", 0.1342, 0.4476, 0.5602], ["H", "2i", 0.1158, 1.063, 0.8625], ["H", "2i", 0.1748, 0.686, 0.0833], ["H", "2i", 0.2505, 0.5892, 0.4229], ["H", "2i", 0.2575, 0.3921, 0.0003], ["H", "2i", 0.3234, 0.8288, 0.9136], ["H", "2i", 0.3126, 0.7834, 0.7137], ["H", "2i", 0.4045, 0.8696, 0.1735], ["H", "2i", 0.4033, 0.152, 0.6326], ["H", "2i", 0.377, 0.323, 0.7083], ["H", "2i", 0.4766, 0.3397, 0.3406], ["H", "2i", 0.4663, 0.2677, 0.9449], ["H", "2i", 0.4572, 0.3488, 0.5929], ["O", "2i", 0.0539, 0.4032, 0.1023], ["Cl", "2i", 0.0428, 0.3457, 0.7645], ["Cl", "2i", 0.3211, 0.9382, 0.3764]], "relaxed_in": "r²SCAN+rVV10", "before_relaxation": {"source": "a measured one from the Crystallography Open Database", "space_group": "P-1", "cell": {"a": 8.043, "b": 8.818, "c": 12.961, "alpha": 97.66, "beta": 107.02, "gamma": 109.56}, "sites": [["C", "2i", 0.0057, 0.1974, 0.4445], ["C", "2i", 0.0095, 0.9402, 0.8472], ["C", "2i", 0.0281, 0.8955, 0.6588], ["C", "2i", 0.0349, 0.1754, 0.2622], ["C", "2i", 0.1083, 0.3683, 0.4734], ["C", "2i", 0.1382, 0.3487, 0.2913], ["C", "2i", 0.1723, 0.4414, 0.3965], ["C", "2i", 0.2048, 0.7332, 0.2659], ["C", "2i", 0.2077, 0.4335, 0.2062], ["C", "2i", 0.2714, 0.7309, 0.1696], ["C", "2i", 0.3114, 0.6245, 0.2501], ["C", "2i", 0.3385, 0.3624, 0.1723], ["C", "2i", 0.344, 0.3543, 0.0651], ["C", "2i", 0.429, 0.7686, 0.8958], ["C", "2i", 0.431, 0.7597, 0.7904], ["C", "2i", 0.4537, 0.3054, 0.244], ["C", "2i", 0.462, 0.2877, 0.0332], ["C", "2i", 0.4857, 0.3116, 0.6709], ["H", "2i", 0.03, 0.581, 0.874], ["H", "2i", 0.0406, 0.1219, 0.1066], ["H", "2i", 0.0409, 0.8544, 0.5042], ["H", "2i", 0.0453, 0.9808, 0.1657], ["H", "2i", 0.0969, 0.0125, 0.6772], ["H", "2i", 0.135, 0.4344, 0.545], ["H", "2i", 0.1429, 0.9966, 0.8831], ["H", "2i", 0.1827, 0.6796, 0.0956], ["H", "2i", 0.241, 0.5585, 0.4161], ["H", "2i", 0.2682, 0.3942, 0.0141], ["H", "2i", 0.3496, 0.8141, 0.9182], ["H", "2i", 0.3536, 0.7991, 0.7399], ["H", "2i", 0.3724, 0.8257, 0.1697], ["H", "2i", 0.4146, 0.2066, 0.6789], ["H", "2i", 0.4319, 0.3886, 0.6868], ["H", "2i", 0.454, 0.3113, 0.3178], ["H", "2i", 0.465, 0.2814, 0.9601], ["H", "2i", 0.4837, 0.3003, 0.5966], ["O", "2i", 0.0468, 0.3903, 0.1056], ["Cl", "2i", 0.0414, 0.3546, 0.7616], ["Cl", "2i", 0.3115, 0.9138, 0.376]]}}, "measured": ["Measured at 293 K: a = 8.043 Å, b = 8.818 Å, c = 12.961 Å, α = 97.66°, β = 107.02° and γ = 109.56° (Journal of the American Chemical Society, 2004; COD 4112526). The relaxed volume is 7.7% smaller. In the measured cell, the relaxed fractional coordinates put every atom but H within 0.21 Å of its measured place, and every H within 0.76 Å. A measured place of H is often rough, above all where it was found with X-rays, which hardly see H and put it too near the atom that it is bonded to."], "notes_on_the_results": {"notes": ["DFT reaches this structure both by itself and after a learned potential has taken the relaxation's first steps. No distortion of lower symmetry was looked for, except any that an order of spins or orbitals brings, so the crystal may be unstable against one.", "Its volume ends 8% smaller than in the measured structure from which it began. The calculation leaves out thermal and zero-point expansion.", "The strongest bonds, judged by their lengths, form separate C₁₈H₁₈OCl₂ groups, and the shortest contact between those is H–O at 2.33 Å. Between atoms other than H it is Cl–Cl at 3.28 Å.", "No moments survive from a start with parallel spins.", "The band gap is indirect, from a point near k = (0.17, 0.2, 0.13) to the zone-boundary point k = (0.5, 0, −0.5). The least direct gap lies at the zone-boundary point k = (0.5, 0, −0.5). Here k is in the reciprocal axes of the conventional cell."]}, "run_times": {"relaxation_and_ground_state": ["The learned potential PET-MAD, first guess at the structure, which DFT may not use (78 atoms): 54 s on 4 vCPUs (AMD EPYC).", "r²SCAN+rVV10 single point, 2 runs (78 atoms, 18 k-points, spin-polarised): 27 to 28 s each on 16 vCPUs.", "r²SCAN+rVV10 relaxation, 3 runs (78 atoms): from 41 s (60 k-points, 2 steps) to 68 s (18 k-points, 14 steps) on 16 vCPUs (Intel Xeon), summing to 2.5 min.", "r²SCAN+rVV10 single point with band energies, 2 runs (78 atoms, 18 k-points): 55 s (bands at 96 k-points) and 67 s (bands at 81 k-points) on 16 vCPUs (Intel Xeon).", "Together these used 91 vCPU-minutes."]}}